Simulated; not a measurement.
{"formula": "TlCoCl3", "space_group": "Pbca", "property": "electric field gradients and quadrupole couplings", "method": {"name": "r²SCAN+U (U = 2.3 eV on Co)", "program": "dft", "known_error": "In our tests on 74 crystals, none a known magnet or with a U, 83 quadrupole couplings lay typically 10% from the measured ones, but small ones can be far off, and in four salts with nearly degenerate d orbitals Fe's Mössbauer splittings were mostly 1.6 to 3 times too large."}, "notes": ["The gradients are for atoms at rest. Vzz is the tensor's principal value of largest size. A coupling is the size of eQVzz/h, for the isotope's tabulated quadrupole moment Q (Stone, IAEA, INDC(NDS)-0833, 2021). A site's number counts its element's sites in the structure's order.", "Spin–orbit coupling is left out, which can move the gradients at and beside Tl. In our tests it moved some heavy elements' by next to nothing, and Bi's in Bi₂Se₃ by over half.", "We haven't compared a gradient at Tl with measurement, so the known error doesn't cover it.", "The gradients are those of the magnetic state, whose order, uneven filling of the orbitals or slight distortion can give a site a gradient or an asymmetry that the structure's symmetry forbids. Where it makes a site's atoms differ, the largest is given. An NQR line leaves out the hyperfine field of that order, which would split it.", "The remaining notes are on the crystal's structure and ground state.", "In our tests on five chlorides and bromides, the gap in r²SCAN with a U was up to 1.5 eV too narrow.", "r²SCAN+U can choose the wrong magnetic order, or give one to a crystal that really has none."], "caution": "The crystal's structure or ground state is in some doubt; see the notes after the results.", "structure": {"cell": {"a": 6.058, "b": 13.745, "c": 11.994}, "sites": [["Tl", "8c", 0.2437, 0.1272, 0.0823], ["Co", "8c", 0.0647, 0.6227, 0.7497], ["Cl", "8c", 0.1828, 0.0009, 0.8285], ["Cl", "8c", 0.1832, 0.1223, 0.5888], ["Cl", "8c", 0.1835, 0.2452, 0.8279]], "relaxed_in": "r²SCAN+U (U = 2.3 eV on Co)", "starting_structure": "a calculated one from the Materials Project"}, "values": {"sites": {"Tl": {"Vzz_1e21_V_per_m2": 4.2, "asymmetry": 0.47}, "Co": {"Vzz_1e21_V_per_m2": 8.41, "asymmetry": 0.4, "isotope": "59Co", "quadrupole_coupling_size_MHz": 85.4, "highest_NQR_line_MHz": 18.0}, "Cl1": {"Vzz_1e21_V_per_m2": -5.51, "asymmetry": 0.49, "Vzz_axis": "at 90° to its shortest bond (to Co)", "isotope": "35Cl", "quadrupole_coupling_size_MHz": 10.9, "highest_NQR_line_MHz": 5.65}, "Cl2": {"Vzz_1e21_V_per_m2": -6.62, "asymmetry": 0.4, "Vzz_axis": "along b", "isotope": "35Cl", "quadrupole_coupling_size_MHz": 13.1, "highest_NQR_line_MHz": 6.71}, "Cl3": {"Vzz_1e21_V_per_m2": -5.39, "asymmetry": 0.44, "Vzz_axis": "at 90° to its shortest bond (to Co)", "isotope": "35Cl", "quadrupole_coupling_size_MHz": 10.7, "highest_NQR_line_MHz": 5.5}}}, "ground_state": {"method": "r²SCAN+U", "program": "dft", "energy_above_hull_meV_per_atom": 0, "magnetic_order": "antiferromagnetic"}, "notes_on_the_results": {"notes": ["By Löwdin's projections, Cl1's p orbital along the axis of Vzz holds 1.89 electrons, and the two across it 1.83 each on average; Cl2's p orbital along the axis of Vzz holds 1.90 electrons, and the two across it 1.83 each on average; Cl3's p orbital along the axis of Vzz holds 1.89 electrons, and the two across it 1.83 each on average. These counts move charge from anions to cations, so they compare only between sites with like neighbours, and to about 0.03 electron. In our tests an imbalance of under 0.2 electron followed the gradient poorly.", "The remaining notes are on the crystal's structure and ground state.", "The electrons with a U may settle in several states, and this is the lowest that a search found in this cell."]}, "run_times": {"this_property": ["r²SCAN+U single point with electric field gradients (40 atoms, 40 k-points, spin-polarised): 2.4 min on 16 vCPUs (AMD EPYC).", "r²SCAN+U single point (40 atoms, 40 k-points, spin-polarised): 2.8 min on 16 vCPUs (AMD EPYC).", "Together these used 83 vCPU-minutes."]}}